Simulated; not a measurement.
{"formula": "Mn3Pt12Zn", "space_group": "P4/mmm", "property": "magnetic ground state among collinear orders", "method": {"name": "r²SCAN", "program": "dft", "known_error": "On metals of V to Ni other than oxides and halides in our tests, it told rightly whether a magnet has a net moment or is an antiferromagnet in 82 of 96, made strong magnets' net moments 14% too large on average, and gave moments to 13 of 22 that have no magnetic order. Its competing phases and elements may have used any of our builds. Put on one zero, their energies agreed within 0.13 meV per atom in nine of ten, but about one magnetic run in fifty ended in another state."}, "notes": ["The moments are spins alone, and a site's is that within a sphere whose radius is about 0.4 of its atom's shortest bond.", "A label such as Mn1 counts that element's sites, in the structure's order.", "The values with spin–orbit coupling rest on a further run, with no atom moved and the spins started along c. All the others leave it out.", "The polarisation is averaged over about 0.1 eV.", "Moments that are too large can reverse the polarisation's sign, as they do in iron.", "In our tests r²SCAN made most magnetic metals' net moments too large, a few by over half. A weak moment can be several times too large, and even a large one may not be real."], "caution": "Some of these results are doubtful; see the notes after them.", "structure": {"cell": {"a": 3.905, "c": 15.618}, "sites": [["Mn", "1a", 0, 0, 0], ["Mn", "2g", 0, 0, 0.2512], ["Pt", "1c", 0.5, 0.5, 0], ["Pt", "1d", 0.5, 0.5, 0.5], ["Pt", "2h", 0.5, 0.5, 0.2507], ["Pt", "4i", 0, 0.5, 0.1253], ["Pt", "4i", 0, 0.5, 0.3756], ["Zn", "1b", 0, 0, 0.5]], "relaxed_in": "r²SCAN", "starting_structure": "a calculated one from the Alexandria database"}, "values": {"magnetic_order": "ferromagnetic", "kind_of_order_is_decided_in_this_method": true, "net_moment_μB_per_formula_unit": 13.54, "magnetisation_T": 0.66, "site_moments_μB": {"Mn1": 4.06, "Mn2": 4.05, "Pt1": 0.24, "Pt3": 0.16, "Pt4": 0.2, "Pt5": 0.07}, "spin_polarisation_at_fermi_level_percent": 21, "with_spin_orbit": {"sizes_of_spin_moments_μB": {"Mn": 4.04, "Pt": {"from": 0.03, "to": 0.19}}, "net_spin_moment_μB_per_formula_unit": 13.2}, "without_it_on_the_same_k_points": {"sizes_of_spin_moments_μB": {"Mn": 4.05, "Pt": {"from": 0.03, "to": 0.21}}, "net_spin_moment_μB_per_formula_unit": 13.22}, "list_of_orders": [{"order": "parallel spins", "energy_meV_per_magnetic_atom": 0}, {"order": "spins opposed in none of the Mn1–Mn1 pairs at 3.91 Å, none of the Mn1–Mn2 pairs at 3.92 Å and all of the Mn2–Mn2 pairs at 7.77 Å", "energy_meV_per_magnetic_atom": 12.8}, {"order": "spins opposed in 1/4 of the Mn1–Mn1 pairs at 3.91 Å, none of the Mn1–Mn2 pairs at 3.92 Å and none of the Mn2–Mn2 pairs at 7.77 Å", "energy_meV_per_magnetic_atom": 37}, {"order": "spins opposed in all of the Mn1–Mn1 pairs at 3.91 Å, none of the Mn1–Mn2 pairs at 3.92 Å and none of the Mn2–Mn2 pairs at 7.77 Å", "energy_meV_per_magnetic_atom": 60}]}, "ground_state": {"method": "r²SCAN", "program": "dft", "energy_above_hull_meV_per_atom": 0}, "notes_on_the_results": {"notes": ["By their coarse meshes of k-points, the list's energies can be several meV off.", "This is the lowest state found from 14 collinear starts. The list's distances and energies, per Mn, are from rougher runs with fewer k-points, on the structure relaxed from parallel spins. With the full k-points, and relaxed only where that promised a gain, the best other state lies 11.5 meV per Mn higher. The list leaves out further states, from +40 up."]}}